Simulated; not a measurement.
{"formula": "Na2Mg(SeO4)2·2H2O", "space_group": "P-1", "property": "Bader charges", "method": {"name": "r²SCAN, with Bader's analysis of the density", "program": "our DFT code", "known_error": "In our tests on over 100 crystals, our DFT code's and VASP's mean charges of an element differed by 0.01 e in the median, and by about 0.3 e at most, in perchlorates, where our DFT code's match a calculation with all the electrons."}, "notes": ["Sites are numbered by element in the order of the structure's list, and are given only where an element's atoms differ by 0.05 e or more.", "A Bader charge is not an oxidation state: in a salt it's usually smaller, and in an alloy it also counts how the atoms share the space.", "Our own script averages the atoms' charges, and gives any maximum of the density on a bond between two like atoms of a non-metal or metalloid to those atoms.", "The remaining notes are on the crystal's structure and ground state.", "The gap in r²SCAN is typically 20 to 30% too narrow, by our tests."], "values": {"mean_charges_e": {"Na": 0.91, "Mg": 1.78, "H": 0.64, "Se": 2.98, "O": -1.21}, "charges_of_unlike_sites_e": {"O1": -1.33, "O2": -1.21, "O3": -1.18, "O4": -1.12, "O5": -1.22}, "mean_basin_volumes_Å3": {"Na": 8.7, "Mg": 4.7, "H": 1.5, "Se": 8.2, "O": 16.1}}, "structure": {"cell": {"a": 5.533, "b": 5.918, "c": 7.191, "alpha": 108.45, "beta": 98.67, "gamma": 107.39}, "sites": [["Na", "2i", 0.3405, 0.7171, 0.2521], ["Mg", "1a", 0, 0, 0], ["H", "2i", 0.079, 0.1545, 0.7002], ["H", "2i", 0.1419, 0.1202, 0.3901], ["Se", "2i", 0.3331, 0.6662, 0.7594], ["O", "2i", 0.068, 0.9588, 0.2703], ["O", "2i", 0.0912, 0.6678, 0.8705], ["O", "2i", 0.2846, 0.3643, 0.6274], ["O", "2i", 0.3501, 0.8319, 0.6163], ["O", "2i", 0.3919, 0.2301, 0.058]], "relaxed_in": "r²SCAN", "starting_structure": "a calculated one from the Open Quantum Materials Database"}, "ground_state": {"method": "r²SCAN", "program": "our DFT code", "energy_above_hull_meV_per_atom": 0, "magnetic_order": "none"}, "run_times": {"this_property": ["Our DFT code, r²SCAN single point with Bader charges (19 atoms, 210 k-points): 13 s on 16 vCPUs (AMD EPYC)."]}}